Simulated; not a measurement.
{"series": "One C atom in each repeat of the asymmetric 40.5° boundary (5 -14 3)/(-5 -13 6) (Σ23) of Mo (bcc)", "what_changes": "its site, of which the three lowest are chosen and the rest sampled", "about": "These values are gathered from the members' own records, and the series may have further members that aren't given here. A pair of members is compared in the methods that have both. The methods disagree on it if two put it in opposite orders, each by more than any stated margin, and it's otherwise too close to tell if one is within that margin. Signs are counted likewise. A percentage is null where the mean size is within the margin. Agreement between methods doesn't show that they're right.", "quantities": [{"quantity": "the added specific resistance at 300 K, in fΩ m²", "methods_and_checks": ["Plane-wave DFT, of one flat boundary in a small repeat, which r²SCAN relaxed from learned potentials' proposals. Clean, it has about 0.93 fΩ m² in r²SCAN. A resistance is from the Landauer transmission, and leaves out the perfect crystals' ballistic one. We found no usable measurement of what a known amount of an impurity adds to a boundary's resistance. On elemental metals' clean boundaries this method missed its lab check, as in earlier studies, since real polycrystals resisted up to several times as much. These energies haven't been compared with measurements."], "members": [{"member": "number 1 of a learned potential's 82 sites", "r²SCAN": 0.023, "PBEsol": 0.019, "LAK": 0.031}, {"member": "number 2 of a learned potential's 82 sites", "r²SCAN": 0.074, "PBEsol": 0.069, "LAK": 0.08}, {"member": "number 3 of a learned potential's 82 sites", "r²SCAN": 0.038, "PBEsol": 0.034, "LAK": 0.041}, {"member": "number 8 of a learned potential's 82 sites", "r²SCAN": 0.076, "PBEsol": 0.073, "LAK": 0.081}, {"member": "number 17 of a learned potential's 82 sites", "r²SCAN": 0.066, "PBEsol": 0.06, "LAK": 0.074}, {"member": "number 25 of a learned potential's 82 sites", "r²SCAN": 0.07, "PBEsol": 0.063, "LAK": 0.08}, {"member": "number 34 of a learned potential's 82 sites", "r²SCAN": 0.062, "PBEsol": 0.057, "LAK": 0.07}, {"member": "number 43 of a learned potential's 82 sites", "r²SCAN": 0.029, "PBEsol": 0.033, "LAK": 0.023}, {"member": "number 52 of a learned potential's 82 sites", "r²SCAN": 0.049, "PBEsol": 0.045, "LAK": 0.055}, {"member": "number 61 of a learned potential's 82 sites", "r²SCAN": 0.046, "PBEsol": 0.041, "LAK": 0.054}, {"member": "number 69 of a learned potential's 82 sites", "r²SCAN": 0.033, "PBEsol": 0.032, "LAK": 0.037}, {"member": "number 78 of a learned potential's 82 sites", "r²SCAN": 0.096, "PBEsol": 0.087, "LAK": 0.111}], "agreement": {"margin": 0.01, "all methods": {"on_each_member's_sign": {"agree": 12, "disagree": 0}, "on_each_pair's_order": {"agree": 47, "disagree": 0, "too_close_to_tell": 19}}, "PBEsol against r²SCAN": {"on_each_member's_sign": {"agree": 12, "disagree": 0}, "on_each_pair's_order": {"agree": 49, "disagree": 0, "too_close_to_tell": 17}, "mean_difference": -0.00408, "mean_absolute_difference_as_percent_of_the_mean_size": 8.6, "mean_absolute_difference_in_changes_between_members_as_percent_of_their_mean_size": 13.0}, "LAK against r²SCAN": {"on_each_member's_sign": {"agree": 12, "disagree": 0}, "on_each_pair's_order": {"agree": 49, "disagree": 0, "too_close_to_tell": 17}, "mean_difference": 0.00625, "mean_absolute_difference_as_percent_of_the_mean_size": 13.1, "mean_absolute_difference_in_changes_between_members_as_percent_of_their_mean_size": 19.8}}}, {"quantity": "the segregation energy from the bulk, in eV for each guest, which favours the boundary if negative", "methods_and_checks": ["Plane-wave DFT, of one flat boundary in a small repeat, which r²SCAN relaxed from learned potentials' proposals. Clean, it has about 0.93 fΩ m² in r²SCAN. A resistance is from the Landauer transmission, and leaves out the perfect crystals' ballistic one. We found no usable measurement of what a known amount of an impurity adds to a boundary's resistance. On elemental metals' clean boundaries this method missed its lab check, as in earlier studies, since real polycrystals resisted up to several times as much. These energies haven't been compared with measurements."], "members": [{"member": "number 1 of a learned potential's 82 sites", "r²SCAN": -2.64, "PBEsol": -2.65, "RPBE": -2.38}, {"member": "number 2 of a learned potential's 82 sites", "r²SCAN": -2.4, "PBEsol": -2.42, "RPBE": -2.18}, {"member": "number 3 of a learned potential's 82 sites", "r²SCAN": -2.31, "PBEsol": -2.26, "RPBE": -2.1}, {"member": "number 8 of a learned potential's 82 sites", "r²SCAN": -1.98, "PBEsol": -1.95, "RPBE": -1.86}, {"member": "number 17 of a learned potential's 82 sites", "r²SCAN": -1.49, "PBEsol": -1.41, "RPBE": -1.32}, {"member": "number 25 of a learned potential's 82 sites", "r²SCAN": -1.58, "PBEsol": -1.6, "RPBE": -1.49}, {"member": "number 34 of a learned potential's 82 sites", "r²SCAN": -1.49, "PBEsol": -1.46, "RPBE": -1.38}, {"member": "number 43 of a learned potential's 82 sites", "r²SCAN": -1.21, "PBEsol": -1.17, "RPBE": -1.08}, {"member": "number 52 of a learned potential's 82 sites", "r²SCAN": -0.94, "PBEsol": -0.94, "RPBE": -0.89}, {"member": "number 61 of a learned potential's 82 sites", "r²SCAN": -0.61, "PBEsol": -0.53, "RPBE": -0.47}, {"member": "number 69 of a learned potential's 82 sites", "r²SCAN": -0.17, "PBEsol": -0.16, "RPBE": -0.16}, {"member": "number 78 of a learned potential's 82 sites", "r²SCAN": -0.16, "PBEsol": -0.14, "RPBE": -0.13}], "agreement": {"margin": 0.1, "all methods": {"on_each_member's_sign": {"agree": 12, "disagree": 0}, "on_each_pair's_order": {"agree": 61, "disagree": 0, "too_close_to_tell": 5}}, "PBEsol against r²SCAN": {"on_each_member's_sign": {"agree": 12, "disagree": 0}, "on_each_pair's_order": {"agree": 61, "disagree": 0, "too_close_to_tell": 5}, "mean_difference": 0.0242, "mean_absolute_difference_as_percent_of_the_mean_size": 2.3, "mean_absolute_difference_in_changes_between_members_as_percent_of_their_mean_size": 4.1}, "RPBE against r²SCAN": {"on_each_member's_sign": {"agree": 12, "disagree": 0}, "on_each_pair's_order": {"agree": 61, "disagree": 0, "too_close_to_tell": 5}, "mean_difference": 0.128, "mean_absolute_difference_as_percent_of_the_mean_size": 9.1, "mean_absolute_difference_in_changes_between_members_as_percent_of_their_mean_size": 9.3}}}]}